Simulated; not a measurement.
{"formula": "Ba4LaRu3O12", "space_group": "Cm", "property": "relaxed structure and formation energy", "method": {"name": "r²SCAN", "program": "dft", "known_error": "On oxides and halides in our tests, it missed measured formation enthalpies by 0.07 eV per atom and volumes by 1% on average. Its competing phases and elements may have used any of our builds. Put on one zero, their energies agreed within 0.13 meV per atom in nine of ten, but about one magnetic run in fifty ended in another state."}, "notes": ["A learned potential took the relaxation's first steps, and DFT finished it. No distortion of lower symmetry was looked for, except any that an order of spins or orbitals brings, so the crystal may be unstable against one.", "The hull is built from a list of measured and predicted phases of these elements, in the same method. Most of those were relaxed by a learned potential and then loosely by DFT, which in a few left the potential's cell as it was.", "In our tests the cohesive energies of 22 transition metals missed by 0.4 eV per atom on average, and a compound carries its elements' errors in proportion.", "A label such as Ba1 counts that element's sites, in the structure's order.", "The crystal's structure is within 0.1 Å of space group C2/m.", "The formation energy is relative to bcc Ba, double hcp La, hcp Ru and O₂ molecules.", "Its gap is called direct or indirect in the zone of the magnetic cell, which is twice as large as the crystal's primitive cell and folds its bands.", "The calculation leaves out spin–orbit coupling, which is strong on Ru, and can change or remove the moments, and with them the order and any gap.", "r²SCAN can choose the wrong magnetic order, or give one to a crystal that really has none."], "caution": "Some of these results are doubtful; see the notes after them.", "structure": {"cell": {"a": 10.336, "b": 5.917, "c": 10.476, "beta": 107.95}, "sites": [["Ba", "2a", 0, 0, 0], ["Ba", "2a", 0.1516, 0, 0.4366], ["Ba", "2a", 0.4089, 0, 0.2294], ["Ba", "2a", 0.5641, 0, 0.6689], ["La", "2a", 0.2819, 0, 0.8345], ["Ru", "2a", 0.6879, 0, 0.0814], ["Ru", "2a", 0.7809, 0, 0.333], ["Ru", "2a", 0.8761, 0, 0.5871], ["O", "2a", 0.0688, 0, 0.6703], ["O", "2a", 0.4951, 0, 0.9989], ["O", "2a", 0.6772, 0, 0.4716], ["O", "2a", 0.8869, 0, 0.1966], ["O", "4b", 0.1625, 0.2635, 0.2163], ["O", "4b", 0.217, 0.2687, 0.9659], ["O", "4b", 0.3473, 0.2685, 0.7018], ["O", "4b", 0.402, 0.2685, 0.4513]], "relaxed_in": "r²SCAN", "before_relaxation": {"source": "a guess, made by putting other elements into another crystal's structure, and relaxing or resizing it with learned potentials", "space_group": "R-3m", "cell": {"a": 5.882, "c": 30.253}, "sites": [["Ba", "6c", 0, 0, 0.1304], ["Ba", "6c", 0, 0, 0.2759], ["La", "3a", 0, 0, 0], ["Ru", "3b", 0, 0, 0.5], ["Ru", "6c", 0, 0, 0.4167], ["O", "18h", 0.1553, 0.8447, 0.4596], ["O", "18h", 0.1562, 0.8438, 0.6178]]}}, "values": {"formation_energy_eV_per_atom": -2.347, "energy_above_hull_meV_per_atom": 5, "cohesive_energy_eV_per_atom": 5.6, "band_gap_eV": 0.46, "gap_is_direct": true, "least_direct_gap_eV": 0.46, "density_g_per_cm3": 6.45, "volume_Å3_per_atom": 15.24, "magnetic_order": "antiferromagnetic", "kind_of_order_is_decided_in_this_method": false, "net_moment_μB_per_formula_unit": 0.0, "dimensions_of_bonding": 3, "is_polar": false, "nearest_neighbours_Å": {"Ru–O": 1.9, "La–O": 2.33, "Ba–O": 2.66}, "neighbours": {"Ba1 and Ba4": "11 O at 2.66 to 3.33 Å [1 more O at 3.73 to 3.74 Å]", "Ba2 and Ba3": "12 O at 2.82 to 3.30 Å [BaO₁₂ anticuboctahedron]", "La": "6 O (2 at 2.33 and 4 at 2.34 Å) [LaO₆ octahedron, angles 85 to 94°]", "Ru1 and Ru3": "6 O at 1.90 to 2.06 Å and 1 Ru at 2.51 to 2.54 Å [RuO₆ octahedron, angles 84 to 93°]", "Ru2": "6 O (4 at 2.01 and 2 at 2.05 Å) and 2 Ru at 2.51 and 2.54 Å [RuO₆ octahedron, angles 86 to 94°]", "O1 and O2": "1 Ru at 1.91 Å, 1 La at 2.34 Å and 3 Ba at 2.82 to 2.96 Å", "O3, O4, O5 and O8": "2 Ru at 2.01 to 2.06 Å (76 to 77° apart) and 4 Ba at 2.66 to 3.13 Å", "O6 and O7": "1 Ru at 1.90 to 1.91 Å, 1 La at 2.33 to 2.34 Å and 4 Ba at 2.85 to 3.33 Å"}, "shortest_distances_of_other_pairs_Å": {"Ba–Ru": 3.5, "Ba–La": 3.8, "Ba–Ba": 3.92}, "lowest_mixture_of_other_formulas": [{"formula": "Ba3LaRu2O9", "space_group": "P6_3/mmc", "share_of_atoms": 0.75, "formation_energy_eV_per_atom": -2.454, "structure_is_from": "the Materials Project"}, {"formula": "BaRuO3", "space_group": "P6_3/mmc", "share_of_atoms": 0.25, "formation_energy_eV_per_atom": -2.047, "structure_is_from": "the Materials Project"}], "energy_above_that_mixture_meV_per_atom": 5}, "notes_on_the_results": {"notes": ["The crystal's relaxation began in space group R-3m with 20 atoms in the primitive cell, and didn't keep that symmetry.", "Through their 11 O, Ba1 and Ba4 each share faces with 5 Ba, 2 La and 3 Ru, edges with 2 Ba, 1 La and 1 Ru, and corners with 8 Ba and 3 Ru. Through their 12 O, Ba2 and Ba3 each share faces with 7 Ba, 1 La and 6 Ru, and corners with 8 Ba and 3 Ru. Through its 6 O, La shares faces with 6 Ba, edges with 2 Ba, and corners with 6 Ru. Through their 6 O, Ru1 and Ru3 each share faces with 6 Ba and 1 Ru, an edge with 1 Ba, and corners with 3 Ba and 3 La. Through its 6 O, Ru2 shares faces with 6 Ba and 2 Ru, and corners with 6 Ba.", "No other structure of this formula was found to lie lower.", "The magnetic order is undecided, since the lowest states are too close to rank with confidence.", "The gap depends on the order: in r²SCAN and on the same k-points, another state, with a net moment of 1.0 μB per formula unit, has a gap that is 0.07 eV narrower.", "Without a U, the gap in r²SCAN of a compound with moments on an open d shell can be several times too narrow."]}, "run_times": {"relaxation_and_ground_state": ["The learned potential PET-MAD, first guess at the structure, which DFT may not use (20 atoms): 11 s on 4 vCPUs (AMD EPYC).", "r²SCAN single point, 4 runs (20 atoms): from 9 s (108 k-points, light settings) to 26 s (32 k-points, spin-polarised) on 4 vCPUs (AMD EPYC), summing to 60 s.", "r²SCAN single point, 26 runs (spin-polarised): from 8 s (20 atoms, 108 k-points, light settings) to 70 s (40 atoms, 72 k-points) on 16 vCPUs (AMD EPYC), summing to 8.8 min.", "r²SCAN relaxation, 5 runs (spin-polarised): from 26 s (20 atoms, 196 k-points, 6 steps) to 3.5 min (40 atoms, 72 k-points, 9 steps) on 16 vCPUs, summing to 6.8 min.", "r²SCAN single point with band energies, 2 runs (40 atoms, 72 k-points, spin-polarised): 67 s (bands at 21 k-points) and 2.4 min (bands at 97 k-points) on 16 vCPUs (AMD EPYC).", "Together these used 5.2 vCPU-hours."]}}